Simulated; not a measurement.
{"formula": "Sc2OSe2", "space_group": "Ibam", "property": "band gap under pressure", "method": {"name": "r²SCAN, from cells of slightly less and more volume with the shape and atoms relaxed, at 0 K", "program": "dft", "known_error": "In our tests of r²SCAN on nine mostly stiff crystals without moments, the gap's dE/d ln V was on average 1.0 eV from the measured one and its dE/dP 7 meV per GPa, though a soft crystal's error per GPa can be many times that."}, "caution": "The crystal's structure or ground state is in some doubt; see the notes after the results.", "values": {"gap_slope_with_pressure_meV_per_GPa": -33.4, "gap_slope_with_log_volume_eV": 3.2, "least_direct_gap_slope_with_log_volume_eV": 2.3, "hydrostatic_bulk_modulus_GPa": 95.8}, "structure": {"cell": {"a": 6.637, "b": 10.101, "c": 5.421}, "sites": [["Sc", "8j", 0.2045, 0.0918, 0], ["O", "4a", 0, 0, 0.25], ["Se", "8j", 0.1311, 0.3522, 0]], "relaxed_in": "r²SCAN", "starting_structure": "a calculated one from the Alexandria database"}, "ground_state": {"method": "r²SCAN", "program": "dft", "energy_above_hull_meV_per_atom": 118, "band_gap_eV": 0.12, "magnetic_order": "none"}, "notes_on_the_results": {"notes": ["With 1% less and more volume (steps of 0.01 in ln V), and the shape and atoms relaxed, the pressure changes by +0.98 and −0.93 GPa, which is a bulk modulus of 95.8 GPa. Each 1% of volume changes a by 0.42%, b by 0.20% and c by 0.38%.", "The r²SCAN gap changes by −32 meV when squeezed and by +32 meV when stretched, so dE/d ln V is 3.20 eV and dE/dP is −33.4 meV per GPa.", "The least direct gap changes by −23 meV when squeezed and by +23 meV when stretched, so its dE/d ln V is 2.30 eV and its dE/dP is −24.0 meV per GPa.", "The remaining notes are on the crystal's structure and ground state.", "Another structure of this formula, one from Alexandria in space group C2/m, lies 73 meV per atom below the crystal.", "In r²SCAN, a gap as narrow as this crystal's is often half the real one, or less."]}, "run_times": {"this_property": ["r²SCAN relaxation in a fixed cell, 6 runs (10 atoms, 240 k-points): from 5 s to 19 s (both of those: 4 steps) on 16 vCPUs, summing to 78 s.", "r²SCAN single point with band energies, 3 runs (10 atoms): from 13 s (144 k-points, bands at 115 k-points) to 19 s (240 k-points, bands at 195 k-points) on 16 vCPUs (Intel Xeon), summing to 46 s.", "Together these used 33 vCPU-minutes."]}}